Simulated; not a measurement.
{"formula": "LaBiS3", "space_group": "P2_1/c", "property": "effective masses", "method": {"name": "r²SCAN+rVV10 without spin–orbit coupling or phonons, as the bare bands' conductivity masses, averaged over each edge's carriers at 300 K", "program": "The DFT code and BoltzTraP2 26.3.1", "known_error": "Without spin–orbit coupling, masses in compounds of Tl, Pb, Bi, Po or At can be far off, and in our tests on two lead chalcogenides were about four times the measured ones or more."}, "notes": ["A carrier's mass is the harmonic mean over directions.", "The distance to the next band is the least at one k-point, among the states within 0.1 eV of the edge.", "Spin–orbit coupling on its heavy atoms can change the masses markedly.", "Coordinates of k are in the reciprocal axes of the conventional cell.", "The remaining notes are on the crystal's structure and ground state.", "Without spin–orbit coupling, the gap in r²SCAN+rVV10 of a compound of Pb, Bi or Po can be far wider than the real one, as it is in PbTe and Bi₂Te₃.", "With spin–orbit coupling a gap in r²SCAN+rVV10 is usually too narrow, so it needn't be nearer the real one than the gap without."], "structure": {"cell": {"a": 7.402, "b": 7.248, "c": 9.728, "beta": 95.81}, "sites": [["La", "4e", 0.0598, 0.238, 0.1546], ["Bi", "4e", 0.424, 0.7226, 0.5875], ["S", "4e", 0.1135, 0.6219, 0.1086], ["S", "4e", 0.2208, 0.0476, 0.9313], ["S", "4e", 0.3479, 0.5238, 0.8017]], "relaxed_in": "r²SCAN+rVV10", "starting_structure": "a calculated one from the Alexandria database"}, "values": {"electron_mass_mₑ": 1.3, "electron_masses_by_direction_mₑ": {"normal to the ab plane": 1.1, "along b": 1.3, "along a": 1.4}, "electron_density_of_states_mass_mₑ": 2.8, "effective_density_of_conduction_states_at_300_K_per_cm3": 1.2e+20, "conduction_bottom_at": "near k = (0.42, 0.31, 0.06)", "distance_to_the_next_conduction_band_eV": 0.0, "hole_mass_mₑ": 1.0, "hole_masses_by_direction_mₑ": {"along b": 0.81, "at 16° from [101]": 0.98, "along [10−1]": 1.6}, "hole_density_of_states_mass_mₑ": 1.8, "effective_density_of_valence_states_at_300_K_per_cm3": 5.9e+19, "valence_top_at": "near k = (0.49, 0.32, 0.02)", "distance_to_the_next_valence_band_eV": 0.01}, "ground_state": {"method": "r²SCAN+rVV10", "program": "dft", "energy_above_hull_meV_per_atom": 86, "magnetic_order": "none"}, "notes_on_the_results": {"notes": ["The remaining notes are on the crystal's structure and ground state.", "The crystal lies 86 meV per atom above another structure of this formula, one built by analogy with a form of LaTmS₃, in space group P2_1/m."]}, "run_times": {"this_property": ["r²SCAN+rVV10 single point with band energies, 6 runs (20 atoms, 24 k-points): from 29 s (bands at 39 k-points) to 91 s (bands at 320 k-points) on 16 vCPUs (Intel Xeon), summing to 5.2 min.", "r²SCAN+rVV10 single point with band energies (20 atoms, 24 k-points, bands at 2 k-points): 18 s on 4 vCPUs (Intel Xeon).", "BoltzTraP2, band interpolation and Boltzmann transport (20 atoms, 8 bands, 783 irreducible k-points): 20 s on 4 vCPUs (AMD EPYC).", "Together these used 86 vCPU-minutes."]}}